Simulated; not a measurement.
{"formula": "GdPaRu2", "space_group": "P4/mmm", "property": "Mössbauer parameters", "of": {"nucleus": "155Gd"}, "method": {"name": "r²SCAN", "program": "dft", "known_error": "In our tests its isomer shifts missed 17 measured ones by 0.02 mm/s on average, of a range of 0.7."}, "notes": ["The parameters are for atoms at rest. Velocities are for the γ ray of 86.5 keV. The coupling is eQVzz, for the ground level's tabulated quadrupole moment Q of +1270 mb (Stone, IAEA, INDC(NDS)-0833, 2021).", "The isomer shift is against a source in SmPd₃, from the density at the nucleus by a straight line that is fitted to the measured shifts of 17 sites. Thirteen of those sites are in closely related silicides, and none is in an oxide. In our tests on three metals, Vzz was 0.4 to 1.6 times the measured one.", "Spin–orbit coupling is left out, which can move the gradients at and beside Gd and Pa. In our tests it moved some heavy elements' by next to nothing, and Bi's in Bi₂Se₃ by over half.", "The gradients are those of the magnetic state, whose order, uneven filling of the orbitals or slight distortion can give a site a gradient or an asymmetry that the structure's symmetry forbids.", "The remaining notes are on the crystal's structure and ground state.", "Few compounds of Pa have been made, so a missing competing phase is likelier than usual.", "DFT can miss strong correlation in the 5f bands of protactinium, so the real states at the Fermi level may be quite different.", "r²SCAN can choose the wrong magnetic order in a metal."], "structure": {"cell": {"a": 3.415, "c": 6.985}, "sites": [["Gd", "1a", 0, 0, 0], ["Pa", "1b", 0, 0, 0.5], ["Ru", "2h", 0.5, 0.5, 0.2875]], "relaxed_in": "r²SCAN", "starting_structure": "a calculated one from the Open Quantum Materials Database"}, "values": {"sites": {"Gd": {"isomer_shift_mm_per_s": 0.12, "quadrupole_coupling_mm_per_s": -0.66, "Vzz_1e21_V_per_m2": -1.49, "asymmetry": 0, "Vzz_axis": "along c (towards a neighbouring Pa)"}}}, "ground_state": {"method": "r²SCAN", "program": "dft", "energy_above_hull_meV_per_atom": 39, "magnetic_order": "ferromagnetic"}, "notes_on_the_results": {"notes": ["No hyperfine field is given, since in our tests at Eu and Gd its contact part was 3 to 8 times the whole measured field."]}, "run_times": {"this_property": ["r²SCAN single point with electric field gradients, 2 runs (4 atoms, spin-polarised): 92 s (4,624 k-points) and 1.8 min (12,500 k-points) on 16 vCPUs."]}}